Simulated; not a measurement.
{"material": "amorphous La₀.₈Ti₀.₂O₁.₆ on 4H-SiC", "family": "amorphous insulators on GaN and silicon carbide", "design": {"channel": "4H-SiC", "host": "La", "guest": "Ti", "share": 0.2, "nitrogen": 0}, "what": "one cell of amorphous La₀.₈Ti₀.₂O₁.₆", "formula": "La28Ti7O56", "method": "Quenched from the melt with the learned potential PET-MAD, which also gave the vibrations, and relaxed with its cell in r²SCAN (our DFT code). The gap with vibrations is from one snapshot, so its difference from the gap at rest is noisy. A gap is at Γ. It passes over one filled level for every 20 anions, and up to as many empty ones that are spread over fewer than ten atoms. The optical permittivity is from r²SCAN in VASP.", "check_against_measurements": {"summary": "Barriers for holes were compared with 18 photoemission values from three groups, mostly of simple oxides on GaN. A change of insulator within one group's values was 0.63 eV off, against 1.03 eV for predicting no change, but among the metal oxides alone it was hardly better than predicting no change. Barriers for electrons failed the same check (1.6 eV off, no better than no change), and oxynitrides, the interface's own dipole and the other properties are unchecked.", "properties": {"barrier for holes": {"bar": "missed, with an error in a change of 0.63 eV, where 0.5 was allowed and predicting no change gives 1.03", "least_change_taken_as_resolved": "0.65 eV"}}, "failed": {"barrier for electrons": "an error in a change of 1.63 eV, against a bar of 0.50 and 1.60 for predicting no change"}}, "known_limit": "Against 12 measured cases on GaN and SiC, ten of this method's conduction edges were within about 0.8 eV, as often high as low. MgO's was about 3 eV too low, and that of an oxide of Al and Ti 1.5 eV too high. So a change in the barrier for electrons between insulators was no better than predicting none.", "caveats": ["By our own rule, a cell is partly crystallised if its cations' strongest Bragg peak is over half a perfect crystal's. Glassy ones have 0.15 to 0.4 of it, and some lie between.", "The hybrid's gaps of these glasses can miss those of real films by about 2 eV either way. Silica's is 9.9 eV against a measured 8.9 (Afanas'ev and Stesmans, 2000), and MgO's barriers on GaN are 2.3 eV for holes and 0.1 for electrons, against a measured 1.2 and 2.8 (Supardan and colleagues, 2019)."], "quench_ps": 14.1, "partly_crystallised": false, "density_g_cm3": 5.731, "optical_permittivity_zz": 4.265, "gap_ev": {"r2scan": 3.978, "hse06": 5.034, "dielectric_dependent_pbe0": 5.646, "dielectric_dependent_pbe0_with_vibrations": 5.655}, "cations": {"La": {"anions_around": 6.679, "median_bond_angstrom": 2.487}, "Ti": {"anions_around": 4.714, "median_bond_angstrom": 1.842}}, "largest_force_left_ev_angstrom": 0.029, "structure_from_learned_potential": {"lattice_angstrom": [[11.398, 0.0, 0.0], [0.0, 11.398, 0.0], [0.0, 0.0, 11.398]], "sites_fractional": [["O", 0.3704, 0.1211, 0.6824], ["La", 0.1726, 0.8905, 0.3706], ["O", 0.1391, 0.087, 0.2584], ["O", 0.9724, 0.7039, 0.7196], ["La", 0.628, 0.5475, 0.6801], ["Ti", 0.7773, 0.4319, 0.1497], ["O", 0.3289, 0.4858, 0.4535], ["O", 0.6144, 0.3586, 0.4975], ["La", 0.4625, 0.3517, 0.0639], ["O", 0.4621, 0.8324, 0.0044], ["La", 0.3654, 0.3301, 0.6139], ["La", 0.3031, 0.5274, 0.8527], ["O", 0.6775, 0.0656, 0.2471], ["O", 0.6529, 0.111, 0.516], ["Ti", 0.4824, 0.807, 0.8482], ["La", 0.8767, 0.733, 0.5343], ["O", 0.1052, 0.4529, 0.9329], ["La", 0.8263, 0.4119, 0.4234], ["O", 0.9271, 0.2269, 0.3656], ["O", 0.7389, 0.5828, 0.5042], ["O", 0.3449, 0.2291, 0.2051], ["O", 0.1719, 0.3091, 0.3638], ["La", 0.3338, 0.6686, 0.569], ["O", 0.0026, 0.756, 0.3757], ["O", 0.2301, 0.8728, 0.1715], ["La", 0.8195, 0.7437, 0.8534], ["La", 0.8998, 0.0384, 0.7467], ["O", 0.9684, 0.899, 0.8871], ["O", 0.4292, 0.5094, 0.6881], ["Ti", 0.6747, 0.2502, 0.5957], ["O", 0.1685, 0.685, 0.9521], ["La", 0.1652, 0.2175, 0.8697], ["La", 0.5148, 0.1311, 0.8385], ["O", 0.7487, 0.8527, 0.428], ["La", 0.5716, 0.5844, 0.3672], ["O", 0.1842, 0.6082, 0.6969], ["O", 0.7109, 0.3405, 0.257], ["La", 0.1397, 0.8017, 0.7801], ["O", 0.7401, 0.8131, 0.0454], ["O", 0.3522, 0.7456, 0.7864], ["O", 0.1344, 0.0382, 0.7336], ["O", 0.826, 0.2876, 0.6007], ["Ti", 0.3279, 0.3896, 0.3245], ["La", 0.0171, 0.4903, 0.7148], ["O", 0.2522, 0.8726, 0.5883], ["O", 0.6613, 0.4412, 0.0301], ["O", 0.6068, 0.2918, 0.7365], ["O", 0.4947, 0.6947, 0.2279], ["O", 0.5329, 0.7058, 0.5495], ["La", 0.803, 0.3196, 0.8731], ["O", 0.2, 0.0949, 0.4929], ["La", 0.0412, 0.2243, 0.5398], ["La", 0.8815, 0.7352, 0.1958], ["O", 0.2542, 0.7085, 0.3708], ["O", 0.3636, 0.3161, 0.8865], ["O", 0.7276, 0.5894, 0.2156], ["O", 0.5295, 0.9357, 0.7687], ["O", 0.2627, 0.0478, 0.9697], ["O", 0.1748, 0.3344, 0.6764], ["La", 0.1066, 0.5582, 0.3565], ["La", 0.0346, 0.2778, 0.1946], ["O", 0.2501, 0.4772, 0.2143], ["O", 0.3661, 0.0251, 0.3299], ["La", 0.5602, 0.2087, 0.3282], ["La", 0.5993, 0.6534, 0.0578], ["La", 0.3874, 0.0057, 0.1151], ["La", 0.6097, 0.898, 0.5678], ["O", 0.8068, 0.5124, 0.779], ["La", 0.3048, 0.6829, 0.1534], ["O", 0.384, 0.2511, 0.4278], ["O", 0.9492, 0.038, 0.5472], ["O", 0.0443, 0.1624, 0.0257], ["La", 0.8416, 0.0306, 0.37], ["O", 0.741, 0.1132, 0.8715], ["O", 0.9297, 0.4647, 0.2511], ["Ti", 0.268, 0.1523, 0.3353], ["O", 0.4173, 0.5536, 0.0175], ["O", 0.7714, 0.858, 0.6799], ["O", 0.9051, 0.9466, 0.1836], ["O", 0.9692, 0.2371, 0.7806], ["O", 0.91, 0.629, 0.0044], ["La", 0.7372, 0.0167, 0.0647], ["O", 0.6015, 0.6949, 0.8378], ["La", 0.0819, 0.9743, 0.0608], ["O", 0.9894, 0.5008, 0.5158], ["O", 0.0798, 0.6447, 0.1659], ["Ti", 0.2516, 0.0293, 0.6286], ["O", 0.8712, 0.3345, 0.0631], ["O", 0.5362, 0.1415, 0.0383], ["Ti", 0.0609, 0.5862, 0.0172], ["O", 0.4815, 0.4133, 0.2708]]}, "structure_after_r2scan": {"lattice_angstrom": [[11.494, -0.118, -0.201], [-0.118, 11.023, -0.214], [-0.201, -0.214, 11.719]], "sites_fractional": [["O", 0.358, 0.1258, 0.6979], ["La", 0.1739, 0.8884, 0.3668], ["O", 0.1471, 0.0802, 0.2518], ["O", 0.978, 0.7047, 0.7078], ["La", 0.6313, 0.5433, 0.6613], ["Ti", 0.7628, 0.4289, 0.1572], ["O", 0.2851, 0.4806, 0.4705], ["O", 0.6222, 0.3596, 0.5133], ["La", 0.4647, 0.3548, 0.0819], ["O", 0.5286, 0.8858, 0.9778], ["La", 0.3511, 0.3267, 0.6118], ["La", 0.314, 0.5304, 0.8554], ["O", 0.6688, 0.0506, 0.2399], ["O", 0.6317, 0.1045, 0.5075], ["Ti", 0.5022, 0.819, 0.8342], ["La", 0.8865, 0.7636, 0.5345], ["O", 0.1262, 0.4434, 0.9318], ["La", 0.8129, 0.4033, 0.4271], ["O", 0.9178, 0.2172, 0.3564], ["O", 0.7515, 0.593, 0.4999], ["O", 0.3479, 0.2537, 0.2213], ["O", 0.1636, 0.2906, 0.3723], ["La", 0.3322, 0.6642, 0.5753], ["O", 0.0019, 0.7558, 0.3701], ["O", 0.2358, 0.8588, 0.1764], ["La", 0.8311, 0.7354, 0.8452], ["La", 0.9028, 0.0454, 0.7468], ["O", 0.978, 0.9045, 0.8806], ["O", 0.4321, 0.507, 0.6883], ["Ti", 0.6716, 0.2397, 0.6002], ["O", 0.1744, 0.6901, 0.9559], ["La", 0.1681, 0.2187, 0.8738], ["La", 0.505, 0.1359, 0.8521], ["O", 0.726, 0.8355, 0.416], ["La", 0.6002, 0.6606, 0.3542], ["O", 0.1889, 0.6044, 0.7067], ["O", 0.6743, 0.3516, 0.2555], ["La", 0.148, 0.8064, 0.7885], ["O", 0.7617, 0.7995, 0.0304], ["O", 0.3621, 0.7496, 0.8064], ["O", 0.1231, 0.0446, 0.7239], ["O", 0.8253, 0.2567, 0.5942], ["Ti", 0.3294, 0.4045, 0.3356], ["La", 0.0171, 0.4814, 0.7134], ["O", 0.2486, 0.8674, 0.6006], ["O", 0.6575, 0.4438, 0.0295], ["O", 0.6123, 0.2795, 0.7402], ["O", 0.4973, 0.7534, 0.1988], ["O", 0.5293, 0.7075, 0.5425], ["La", 0.7968, 0.3249, 0.8844], ["O", 0.2117, 0.0894, 0.4895], ["La", 0.0403, 0.218, 0.5246], ["La", 0.8947, 0.7242, 0.1789], ["O", 0.255, 0.7054, 0.3802], ["O", 0.3709, 0.3126, 0.9007], ["O", 0.7244, 0.6061, 0.2002], ["O", 0.5222, 0.9455, 0.7441], ["O", 0.2655, 0.0207, 0.9708], ["O", 0.167, 0.3226, 0.6801], ["La", 0.0941, 0.5517, 0.3677], ["La", 0.03, 0.2774, 0.198], ["O", 0.218, 0.4614, 0.2331], ["O", 0.3819, 0.0382, 0.3221], ["La", 0.5502, 0.1857, 0.3308], ["La", 0.5984, 0.6656, 0.0456], ["La", 0.3993, 0.9757, 0.117], ["La", 0.6116, 0.9038, 0.5718], ["O", 0.8039, 0.5092, 0.7688], ["La", 0.3093, 0.6585, 0.1807], ["O", 0.3902, 0.2689, 0.429], ["O", 0.9421, 0.0052, 0.5326], ["O", 0.0641, 0.1691, 0.0331], ["La", 0.8351, 0.017, 0.3548], ["O", 0.7425, 0.1091, 0.8797], ["O", 0.9069, 0.4696, 0.2595], ["Ti", 0.2673, 0.1593, 0.3326], ["O", 0.4146, 0.5577, 0.0295], ["O", 0.7756, 0.8651, 0.6806], ["O", 0.909, 0.9453, 0.18], ["O", 0.9616, 0.2497, 0.8], ["O", 0.9262, 0.6128, 0.9846], ["La", 0.7266, 0.0092, 0.0555], ["O", 0.6101, 0.6975, 0.8244], ["La", 0.0907, 0.9703, 0.0628], ["O", 0.9954, 0.452, 0.5166], ["O", 0.0827, 0.6294, 0.1625], ["Ti", 0.244, 0.0301, 0.6308], ["O", 0.8508, 0.3161, 0.0812], ["O", 0.5269, 0.1495, 0.0501], ["Ti", 0.0757, 0.5798, 0.012], ["O", 0.4495, 0.4952, 0.2843]]}, "run_times": ["r²SCAN and HSE06 on the channel's crystal in our DFT code (8 atoms): 8 s on 16 vCPUs (Intel Xeon).", "melt, quench and vibrations of the glass with PET-MAD, 6 runs (91 atoms): 893 to 1,368 s each on 4 vCPUs (AMD EPYC, Intel Xeon).", "r²SCAN relaxation of the glass in our DFT code, 6 runs (91 atoms): 183 to 804 s each on 16 vCPUs (AMD EPYC, Intel Xeon).", "levels of the glass in our DFT code, once with HSE06 and twice with dielectric-dependent PBE0, 6 runs (91 atoms): 216 to 385 s each on 16 vCPUs (AMD EPYC).", "melt and quench of the insulator on the channel with PET-MAD, 10 runs (271 atoms): 1,094 to 1,405 s each on 16 vCPUs (AMD EPYC).", "r²SCAN relaxation of the stack in our DFT code, 10 runs (367 atoms): 263 to 639 s each on 16 vCPUs (AMD EPYC, Intel Xeon)."]}